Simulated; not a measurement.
{"formula": "Ru5CuGa6", "space_group": "Immm", "property": "Bader charges", "method": {"name": "r²SCAN, with Bader's analysis of the density", "program": "our DFT code", "known_error": "In our tests on over 100 crystals, our DFT code's and VASP's mean charges of an element differed by 0.01 e in the median, and by about 0.3 e at most, in perchlorates, where our DFT code's match a calculation with all the electrons."}, "notes": ["Sites are numbered by element in the order of the structure's list, and are given only where an element's atoms differ by 0.05 e or more.", "A Bader charge is not an oxidation state: in a salt it's usually smaller, and in an alloy it also counts how the atoms share the space.", "Our own script averages the atoms' charges, and gives any maximum of the density on a bond between two like atoms of a non-metal or metalloid to those atoms.", "Electrons between the atoms, as in an electride, count as an atom's unless the density has a maximum there."], "values": {"mean_charges_e": {"Ru": -0.63, "Cu": -0.01, "Ga": 0.53}, "charges_of_unlike_sites_e": {"Ru1": -0.67, "Ru2": -0.6, "Ru3": -0.63}, "mean_basin_volumes_Å3": {"Ru": 16.4, "Cu": 12.1, "Ga": 11.1}}, "structure": {"cell": {"a": 4.205, "b": 6.071, "c": 12.63}, "sites": [["Ru", "2a", 0, 0, 0], ["Ru", "4i", 0, 0, 0.3473], ["Ru", "4j", 0.5, 0, 0.1702], ["Cu", "2d", 0.5, 0, 0.5], ["Ga", "4h", 0, 0.266, 0.5], ["Ga", "8l", 0, 0.2434, 0.17]], "relaxed_in": "r²SCAN", "starting_structure": "a calculated one from the Alexandria database"}, "ground_state": {"method": "r²SCAN", "program": "our DFT code", "energy_above_hull_meV_per_atom": 0, "magnetic_order": "none"}, "run_times": {"this_property": ["Our DFT code, r²SCAN single point with Bader charges (12 atoms, 540 k-points): 51 s on 4 vCPUs (AMD EPYC)."]}}